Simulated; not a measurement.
{"formula": "La3BSe6", "space_group": "Cmc2_1", "property": "spin–orbit splittings at the band edges", "method": {"name": "r²SCAN with spin–orbit coupling", "program": "dft", "known_error": "In our tests on 11 semiconductors with no atom heavier than tellurium, r²SCAN's split-off energies were typically 5% under the measured ones (in Carrier and Wei, arXiv:cond-mat/0403409), while its gaps are usually too narrow, and its spin splittings have had only one test against measurement (Sakano et al., arXiv:1205.3005)."}, "notes": ["The bands, and so the gap, were made self-consistent with spin–orbit coupling, with no atom moved.", "Coordinates of k are in the reciprocal axes of the conventional cell.", "The remaining notes are on the crystal's structure and ground state.", "The gap in r²SCAN+rVV10 is typically 20 to 30% too narrow, by our tests."], "values": {"r²SCAN_gap_without_the_coupling_eV": 1.84, "r²SCAN_gap_with_the_coupling_eV": 1.83, "valence_top_at": "near k = (0.04, 0.96, 0)", "conduction_bottom_at": "near k = (0, 0.99, 0.22)", "valence_spin_splitting_meV": 5, "valence_spin_splitting_coefficient_α_eV_Å": 0.11, "conduction_spin_splitting_meV": 0}, "structure": {"cell": {"a": 11.532, "b": 14.135, "c": 6.804}, "sites": [["La", "4a", 0, 0.1066, 0], ["La", "8b", 0.1825, 0.3983, 0.0835], ["B", "4a", 0, 0.3055, 0.6338], ["Se", "4a", 0, 0.2902, 0.3267], ["Se", "4a", 0, 0.4462, 0.7426], ["Se", "8b", 0.148, 0.2463, 0.7603], ["Se", "8b", 0.1601, 0.0258, 0.2945]], "relaxed_in": "r²SCAN+rVV10", "starting_structure": "a calculated one from the Alexandria database"}, "ground_state": {"method": "r²SCAN+rVV10", "program": "dft", "energy_above_hull_meV_per_atom": 118, "magnetic_order": "none"}, "notes_on_the_results": {"notes": ["Without the coupling, neither edge is a threefold level that lies clear of the other bands, so no split-off energy is given.", "Spins at the valence edge: the band's two branches lie 5.0 meV apart. The edge lies 0.029 Å⁻¹ from the zone-boundary point k = (0, 1, 0), where time reversal makes them meet, and 1.3 meV higher than the band there. Near that point they part by 2αk, with a linear coefficient α of 0.11 eV Å along [1 0 0], under 0.05 along [0 1 0], and next to nothing at right angles to both. The spins mix Rashba's pattern with Dresselhaus's. Their component along any one axis makes up at most 89% of their squared length, with each direction of k weighted by its splitting squared. Rashba's pattern makes up 81% of the spins' squared length, with the same weights.", "Spins at the conduction edge: the band's two branches lie within 1 meV of each other. The edge is a valley away from the k-points at which time reversal makes them meet, so it has no linear coefficient."]}, "run_times": {"this_property": ["r²SCAN single point, 2 runs (20 atoms): 29 s (16 k-points) and 80 s (80 k-points) on 4 vCPUs (Intel Xeon).", "r²SCAN single point with band energies, 2 runs (20 atoms, 16 k-points): 38 s (bands at 28 k-points) and 40 s (bands at 47 k-points) on 16 vCPUs (Intel Xeon).", "r²SCAN+SOC single point with band energies (20 atoms, 16 k-points, with a search for the band edges over many further k-points): 5.4 min on 16 vCPUs (Intel Xeon).", "Together these used 1.9 vCPU-hours."]}}